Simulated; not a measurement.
{"property": "formation energy and charge levels of a defect in a 2D semiconductor or insulator", "host": "monolayer MoSe₂ (2H)", "formula": "MoSe2", "defect": "Zn on a site of Se", "symbol": "Zn_Se", "series": ["Atoms on a site of Se, in monolayer MoSe₂, with what is put in changing", "Monolayers with Zn on the site of an anion, with the host changing"], "method": "Plane-wave PAW DFT in our DFT code, on a free-standing monolayer that repeats only in its plane, with no symmetry and no vibrations. r²SCAN+rVV10 made 64 rough relaxations in a cell of 48 sites at one k-point, from different sites, remade bonds, random moves and net spins, and from the lowest neutral shapes among 120 relaxations in a learned potential. The search had no starts from the learned potential PET-MAD. In 3,051 other cases its starts gave a neutral form over 0.1 eV (4% of a typical gap) below the other first starts' in 1.0%, and such a form of another defect in 2.4%. That test covered only neutral states. r²SCAN+rVV10 relaxed the lowest few at each charge in the main cell of 108 sites at Γ, and HSE06, which has no dispersion here, relaxed the lowest few of those, and each charge's shape at the next. r²SCAN+rVV10 also tried HSE06's lowest. rev-vdW-DF2 relaxed only r²SCAN+rVV10's lowest, or failing that HSE06's. Each of these three functionals has its own lattice, which is held. Forces were brought under 0.025 eV/Å. The charges from −2 to +2 were tried. The screened hybrid is a single point on HSE06's structure. It is r²SCAN with a share of exact exchange that follows the sheet's calculated screening, from 6% at short range to 100% at long range. Spin–orbit coupling is only in the values that name it, which are single points with any moment along the normal. Each listed charge's lowest state in the main cell was tested by our DFT code's search for lower electronic states. A charged cell is corrected to a lone defect by our own form of the dielectric-slab correction (after Komsa and others, Phys. Rev. X 4, 031044), with r²SCAN+rVV10's static polarisabilities and the far atoms' potentials.", "lab_check_and_known_error": "This kind missed its lab check for levels, sites and ionisation energies, and passed it for the type of doping. The levels were measured by tunnelling in Mo and W dichalcogenides on substrates, while these sheets are free, and are themselves uncertain by 0.1 to 0.35 eV. With spin–orbit shifts added, HSE06's one-electron levels missed 21 measured depths by 0.30 eV on average (14% of the gap, against a mark of 10%), mostly by being shallower, and ordered 87% of clearly different pairs rightly. Its charge transition levels missed 12 by 0.29 eV (15%), the screened hybrid's by 0.27 (14%), and both ordered only 55% rightly. HSE06 had the measured type of doping in 24 of 26 cases, and the site, shape or spin in 10 of 14, some of them measured on thicker crystals, and two hosts' ionisation energies missed by 3% on average. Before doubtful measurements were set aside those were 25 of 29, 10 of 15 and, for three hosts, 6%. No formation energy was checked against a measurement. In r²SCAN+rVV10, and mostly in Mo and W dichalcogenides, a cell about twice as large moved formation energies and levels by 0.02 eV on average (under 1% of the mean energy or gap), though a shallow carrier's can move by 0.2. In that functional VASP repeated 49 formation energies to 0.02 eV on average (0.7% of their mean size), and 99 levels to under 0.01 eV (0.3% of the gap). In 59 cases from across this kind, a search with three times the starts found an HSE06 state that was over 0.1 eV lower (4% of a typical gap) at 10 of 195 charges, by up to 0.85 eV, though at none in a Mo or W dichalcogenide.", "definitions": "A defect counts as named while its guests stay near their sites and no other atom leaves its own by most of a bond. Other defects of the same atoms, such as swaps, weren't searched in full. Charge transition levels are thermodynamic, between the lowest shapes and spins found at each charge, and include the weakly screened energy of charging a sheet in vacuum. Of the band gaps, only the screened hybrid's and G₀W₀'s have that energy too, so a level just beyond another method's edge (a negative depth) can be inside a free sheet's gap. The screened hybrid's depths can be a few tenths of an eV too large, as its gap is mostly wider than G₀W₀'s and lacks spin–orbit coupling. A substrate or a dielectric would narrow the gap, and make donors and acceptors shallower. A carrier spreads over the cell if its mean weight on the outer half of the atoms is over 60% of that on all. A charge that is only such a carrier isn't counted, and a method that doesn't hold a charge has no value for its levels. A defect that is positive at mid-gap acts as a donor, and one that is negative as an acceptor, while a neutral one may still be a deep trap. There two charges are given where a level lies within 0.1 eV, and a neutral defect's spread carrier counts as given up. The screening length is 2π times the in-plane polarisability. One-electron levels are Kohn–Sham eigenvalues above that method's valence band, aligned by the far atoms with no charge correction. They're among the ten bands on either side of the last filled one, less those that spread over the cell. Without spin or spin–orbit coupling each holds two electrons. HSE06's solid reservoirs have r²SCAN+rVV10's cells, which are scaled to its own minimum unless they hold layers, chains or molecules. In a limit that is rich in one of the host's elements, the monolayer sets the other's, and no further compound is considered. A method in which the monolayer is unstable against its elements has no such limits. Heights count from the bent sheet, and nearest atoms are in Å from the defect's middle, with z along the normal. Moments are Hirshfeld's. A small v is a vacancy.", "notes": ["In r²SCAN+rVV10 the level to the charge +2 lies well inside the valence band, and isn't listed."], "host_values": {"lattice_constants_Å": {"HSE06": [3.281], "r²SCAN+rVV10": [3.304], "rev-vdW-DF2": [3.304]}, "bonds_in_HSE06_Å": {"Mo–Se": [2.51]}, "band_gap_eV": {"HSE06": 1.98, "screened hybrid": 2.44, "r²SCAN+rVV10": 1.57, "rev-vdW-DF2": 1.49, "r²SCAN+rVV10 with spin–orbit coupling": 1.46, "G₀W₀ from r²SCAN, on HSE06's structure": 2.18}, "valence_band_from_the_vacuum_eV": {"HSE06": -5.72, "screened hybrid": -5.99, "r²SCAN+rVV10": -5.58, "rev-vdW-DF2": -5.53, "r²SCAN+rVV10 with spin–orbit coupling": -5.48}, "static_screening_length_in_r²SCAN+rVV10_Å": 49.5, "carriers_trapped_by_the_perfect_sheet": {"about": "In the same cells and methods, the sheet with no defect was searched for a pair of holes or of electrons that traps itself, from joined atoms and broken bonds, and in HSE06 for a single carrier, from a few distortions. A positive depth means that they are lower trapped than in the band, and a negative one that the state is metastable. No barrier to trapping was calculated, and none of this was checked against a measurement.", "states": [{"carriers": "an electron", "structure_in_HSE06": "No bond is made or broken. The largest moment is 0.53 μB, on Mo.", "transition": "(0/-1)", "below_the_conduction_band_eV": {"HSE06": -0.29, "screened hybrid": -0.07}}]}, "formation_energy_eV_per_formula_unit": {"HSE06": -2.31, "r²SCAN+rVV10": -2.05, "rev-vdW-DF2": -1.85}}, "formation_energy_when_neutral_eV": {"from hcp Zn and solid Se (P3_121)": {"HSE06": 3.0, "r²SCAN+rVV10": 3.22, "rev-vdW-DF2": 3.03}, "on the two limits": "They are lower bounds, since a guest's own compounds with the host's elements may form first, which can raise them by several eV.", "Mo-rich, with Zn from hcp Zn": {"HSE06": 1.84, "r²SCAN+rVV10": 2.2, "rev-vdW-DF2": 2.11}, "Se-rich, with Zn from hcp Zn": {"HSE06": 3.0, "r²SCAN+rVV10": 3.22, "rev-vdW-DF2": 3.03}}, "charge_with_the_Fermi_level_at_mid_gap": {"HSE06": "0", "screened hybrid": "0", "r²SCAN+rVV10": "0", "rev-vdW-DF2": "0"}, "charges_stable_within_the_gap": {"HSE06": [1, 0, -1], "screened hybrid": [1, 0, -1]}, "charge_transition_levels": [{"transition": "(+1/0)", "from_the_vacuum_eV": {"HSE06": -5.52, "screened hybrid": -5.5, "r²SCAN+rVV10": -5.51, "rev-vdW-DF2": -5.41, "r²SCAN+rVV10 with spin–orbit coupling": -5.51}, "above_the_valence_band_eV": {"HSE06": 0.2, "screened hybrid": 0.48, "r²SCAN+rVV10": 0.07, "rev-vdW-DF2": 0.13, "r²SCAN+rVV10 with spin–orbit coupling": -0.03}, "below_the_conduction_band_eV": {"HSE06": 1.77, "screened hybrid": 1.96, "r²SCAN+rVV10": 1.5, "rev-vdW-DF2": 1.37, "r²SCAN+rVV10 with spin–orbit coupling": 1.49}}, {"transition": "(0/-1)", "from_the_vacuum_eV": {"HSE06": -4.22, "screened hybrid": -4.25, "r²SCAN+rVV10": -4.32, "rev-vdW-DF2": -4.4, "r²SCAN+rVV10 with spin–orbit coupling": -4.32}, "above_the_valence_band_eV": {"HSE06": 1.5, "screened hybrid": 1.73, "r²SCAN+rVV10": 1.26, "rev-vdW-DF2": 1.14, "r²SCAN+rVV10 with spin–orbit coupling": 1.16}, "below_the_conduction_band_eV": {"HSE06": 0.48, "screened hybrid": 0.7, "r²SCAN+rVV10": 0.31, "rev-vdW-DF2": 0.36, "r²SCAN+rVV10 with spin–orbit coupling": 0.3}}, {"transition": "(-1/-2)", "from_the_vacuum_eV": {"HSE06": -3.35, "screened hybrid": -3.37, "r²SCAN+rVV10": -3.44, "rev-vdW-DF2": -3.5, "r²SCAN+rVV10 with spin–orbit coupling": -3.44}, "above_the_valence_band_eV": {"HSE06": 2.37, "screened hybrid": 2.62, "r²SCAN+rVV10": 2.14, "rev-vdW-DF2": 2.03, "r²SCAN+rVV10 with spin–orbit coupling": 2.04}, "below_the_conduction_band_eV": {"HSE06": -0.4, "screened hybrid": -0.18, "r²SCAN+rVV10": -0.57, "rev-vdW-DF2": -0.54, "r²SCAN+rVV10 with spin–orbit coupling": -0.58}, "notes_on_the_results": {"caution": ["In HSE06 and the screened hybrid the perfect sheet's own level for trapped electrons is deeper than this one or within 0.2 eV of it, so in this step the defect holds them little better, if at all."]}}], "agreement_of_the_methods": "HSE06, r²SCAN+rVV10 and rev-vdW-DF2 agree on the sign of the formation energy from the elements, and span 0.22 eV, or 7% of the largest. HSE06, screened hybrid, r²SCAN+rVV10 and rev-vdW-DF2 agree on its charge at mid-gap. From the vacuum, the 4 functionals' (+1/0) levels span 0.11 eV, or 6% of HSE06's gap. From the vacuum, the 4 functionals' (0/-1) levels span 0.18 eV, or 9% of HSE06's gap. From the vacuum, the 4 functionals' (-1/-2) levels span 0.15 eV, or 8% of HSE06's gap.", "states": [{"charge": 1, "method": "HSE06", "net_spin_μB": 1, "structure": "One Zn lies 0.20 Å outwards and 0.19 Å sideways from a site of Se, with 3 Mo at 2.65 (×2) and 2.75 Å.", "largest_moments_μB": ["Mo 0.53", "Mo 0.42", "Mo -0.10", "Zn 0.07", "Mo -0.05"], "Bader_charges_e": ["Zn +0.39"], "one_electron_levels_in_the_gap_eV": {"HSE06": ["0.05: up, filled, 64% on Mo, 29% on Se, 7% on Zn", "0.94: up, empty, 63% on Mo, 26% on Se, 11% on Zn", "1.59: up, empty, 43% on Zn, 35% on Mo, 22% on Se", "1.08: down, empty, 62% on Mo, 27% on Se, 11% on Zn", "1.20: down, empty, 62% on Mo, 27% on Se, 11% on Zn", "1.72: down, empty, 39% on Zn, 38% on Mo, 23% on Se"], "r²SCAN+rVV10 with spin–orbit coupling": ["0.01: filled", "0.46: empty", "0.58: empty", "0.65: empty", "1.14: empty", "1.26: empty"]}, "charge_correction_eV": 0.76, "nearest_atoms": ["Zn 0.00 0.00 1.81", "Mo 0.03 -2.02 -0.06", "Mo 1.70 0.72 -0.09", "Mo -1.67 0.74 -0.11", "Se -1.60 2.60 1.62", "Se 1.64 2.59 1.62", "Se -1.60 -2.96 1.62", "Se 1.65 -2.97 1.63", "Se -3.24 -0.19 1.62", "Se 3.29 -0.20 1.63", "Se 0.02 -0.17 -1.72"]}, {"charge": 0, "method": "HSE06", "net_spin_μB": 2, "structure": "One Zn lies 0.10 Å outwards from a site of Se, with 3 Mo at 2.64 Å.", "largest_moments_μB": ["Mo 0.60", "Mo 0.60", "Mo 0.60", "Zn 0.15", "Mo -0.07", "Mo -0.07", "Mo -0.07"], "Bader_charges_e": ["Zn +0.34"], "one_electron_levels_in_the_gap_eV": {"HSE06": ["0.14 (×2): up, filled, 61% on Mo, 30% on Se, 9% on Zn", "1.83: up, empty, 41% on Zn, 35% on Mo, 23% on Se", "1.52 (×2): down, empty, 62% on Mo, 26% on Se, 12% on Zn"], "r²SCAN+rVV10 with spin–orbit coupling": ["0.15 (×2): filled", "0.97 (×2): empty", "1.41: empty"]}, "nearest_atoms": ["Zn 0.00 0.00 1.71", "Mo 0.00 -1.93 -0.09", "Mo -1.67 0.96 -0.09", "Mo 1.67 0.96 -0.09", "Se -1.62 2.81 1.62", "Se 1.62 -2.81 1.62", "Se 3.24 0.00 1.62", "Se 1.62 2.81 1.62", "Se -3.24 0.00 1.62", "Se -1.62 -2.81 1.62", "Se 0.00 0.00 -1.69"], "next_states_found": [{"higher_by_eV": {"HSE06": 0.17}, "net_spin_μB": 0, "structure": "One Zn lies 0.12 Å outwards from a site of Se, with 3 Mo at 2.62 (×2) and 2.68 Å. Its moments are opposed (a broken-symmetry state), so this isn't a true gap between multiplets."}, {"higher_by_eV": {"HSE06": 0.3}, "net_spin_μB": 0, "structure": "One Zn lies 0.10 Å outwards and 0.18 Å sideways from a site of Se, with 3 Mo at 2.56 and 2.66 (×2) Å."}]}, {"charge": -1, "method": "HSE06", "net_spin_μB": 1, "structure": "One Zn lies 0.08 Å sideways from a site of Se, with 3 Mo at 2.56, 2.60 and 2.62 Å.", "largest_moments_μB": ["Mo 0.59", "Mo 0.50", "Mo -0.15", "Mo -0.12", "Zn 0.07"], "Bader_charges_e": ["Zn +0.28"], "one_electron_levels_in_the_gap_eV": {"HSE06": ["0.44: up, filled, 62% on Mo, 28% on Se, 9% on Zn", "0.62: up, filled, 62% on Mo, 26% on Se, 12% on Zn", "0.80: down, filled, 62% on Mo, 25% on Se, 13% on Zn", "1.76: down, empty, 64% on Mo, 25% on Se, 11% on Zn"], "r²SCAN+rVV10 with spin–orbit coupling": ["0.47: filled", "0.59: filled", "0.72: filled", "1.21: empty"]}, "charge_correction_eV": 0.69, "nearest_atoms": ["Zn 0.00 0.00 1.61", "Mo 1.67 0.93 -0.10", "Mo -0.12 -1.98 -0.09", "Mo -1.77 0.86 -0.09", "Se 1.59 2.76 1.62", "Se -1.68 2.72 1.61", "Se 3.21 -0.04 1.62", "Se 1.54 -2.83 1.61", "Se -1.72 -2.86 1.62", "Se -3.33 -0.08 1.62", "Se -0.06 -0.05 -1.67"], "next_states_found": [{"higher_by_eV": {"HSE06": 0.32}, "net_spin_μB": 3, "structure": "One Zn lies 0.44 Å outwards from a site of Se, with 3 Mo at 2.86 Å."}]}, {"charge": -2, "method": "HSE06", "net_spin_μB": 0, "structure": "One Zn lies 0.10 Å inwards from a site of Se, with 3 Mo at 2.55 Å.", "Bader_charges_e": ["Zn +0.24"], "one_electron_levels_in_the_gap_eV": {"HSE06": ["0.18 (×2): filled, 73% on Mo, 26% on Se", "0.98 (×2): filled, 64% on Mo, 24% on Se, 12% on Zn"], "r²SCAN+rVV10 with spin–orbit coupling": ["0.05 (×2): filled", "0.93 (×4): filled"]}, "charge_correction_eV": 2.85, "nearest_atoms": ["Zn 0.00 0.00 1.51", "Mo -0.01 -1.98 -0.10", "Mo 1.72 0.99 -0.10", "Mo -1.72 1.00 -0.10", "Se 0.00 0.00 -1.65", "Se 1.62 -2.81 1.61", "Se -3.25 0.00 1.62", "Se 3.25 0.00 1.61", "Se -1.63 2.82 1.62", "Se 1.62 2.82 1.61", "Se -1.63 -2.81 1.62"]}], "run_times": ["r²SCAN+rVV10 single point in our DFT code (48 atoms): 16 s on 4 vCPUs (AMD EPYC).", "r²SCAN+rVV10 rough relaxations of the search, up to eight in turn, in our DFT code, 17 runs (48 atoms): 50 to 1,451 s each on 4 vCPUs (AMD EPYC 9755).", "relaxations with a learned potential, and not DFT (48 atoms): 2 s on one shared H100.", "r²SCAN+rVV10 single point in our DFT code, 6 runs (108 atoms): 37 to 203 s each on 16 vCPUs (AMD EPYC, AMD EPYC 9755, Intel Xeon 6975P-C).", "r²SCAN+rVV10 relaxation in our DFT code, 9 runs (108 atoms): 85 to 409 s each on 16 vCPUs (AMD EPYC 9755, Intel Xeon 6975P-C).", "HSE06 single point in our DFT code (108 atoms): 18 s on one H200.", "HSE06 relaxation in our DFT code, 9 runs (108 atoms): 15 to 32 s each on one H100.", "HSE06 search for a lower electronic state in our DFT code, 4 runs (108 atoms): 49 to 83 s each on one H100.", "r²SCAN+rVV10 search for a lower electronic state in our DFT code, 5 runs (108 atoms): 411 to 1,819 s each on 16 vCPUs (AMD EPYC 9755, Intel Xeon 6975P-C, Intel Xeon Platinum 8488C).", "screened hybrid single point in our DFT code (108 atoms): 23 s on one H200.", "screened hybrid single point with a search for a lower electronic state in our DFT code, 4 runs (108 atoms): 59 to 143 s each on one H100.", "rev-vdW-DF2 single point in our DFT code (108 atoms): 30 s on 16 vCPUs (AMD EPYC).", "rev-vdW-DF2 relaxation with a search for a lower electronic state in our DFT code, 4 runs (108 atoms): 121 to 340 s each on 16 vCPUs (AMD EPYC 9755, Intel Xeon 6975P-C).", "r²SCAN+rVV10 spin–orbit single point in our DFT code (108 atoms): 14 s on one H200.", "r²SCAN+rVV10 spin–orbit single point with a search for a lower electronic state in our DFT code, 4 runs (108 atoms): 30 to 51 s each on one H100."]}